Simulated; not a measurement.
{"stack_from_the_bottom_up": "Ru(0001) | VSi2(0001)", "subject": "The electrical resistance and the adhesion of a clean, sharp join of two conductors, as at the floor of a via in a chip's wiring.", "series": ["Sharp joins with Ru(0001) (what changes is the other conductor, and with it the match of the lattices)", "Sharp joins with VSi2(0001) (what changes is the other conductor, and with it the match of the lattices)"], "method": {"structure": "Plane-wave PAW r²SCAN in our DFT code, at 0 K, with a smooth cutoff centred on 450 eV and no spin–orbit coupling. The slab has 30 atoms and 18 Å², with vacuum beyond it and a dipole correction. Its crystals share one plane lattice, at which each bulk was relaxed along the normal. Each lead's outer planes keep that bulk's spacing, and the upper ones move as one block. The rest was relaxed with 40 k-points in the plane and 0.2 eV of Gaussian smearing, with spin. The candidate forms were ranked without spin, and only the lowest few were tried with it.", "search": "The learned potentials PET-MAD-XS and PET-MAD proposed forms, in 360 relaxations and short anneals. Those varied each crystal's translation and twin, and the number of each lead's atoms at its face (by whole formula units), which come from or go to its bulk. 2 of 2 independent searches ended within 0.01 J/m² of PET-MAD's lowest. r²SCAN relaxed 3 forms, and the lowest that kept both leads' crystals whole is given, whose start PET-MAD had put 0.05 J/m² over its own. The faces, their terminations and orientation, and the repeat were chosen, and not searched. The interfaces were kept sharp, so mixing and reaction weren't tried.", "resistance": "Landauer transmission at zero bias between two semi-infinite perfect crystals, from plane-wave PAW DFT in our DFT code, in r²SCAN, PBEsol and LAK (the meta-GGA of Lebeda, Aschebrock and Kümmel), all on one structure. The junction's potential comes from a slab of 72 atoms, with about 15 Å or more of each crystal, k-points that span 38 Å or more, a Gaussian smearing of 0.1 eV and no search for lower electronic states. Each crystal's potential comes from a bulk run of its own. The plane waves fade out smoothly around 450 eV in r²SCAN, 360 eV in PBEsol and 570 eV in LAK. The conductance per area, G, is averaged over the electrons' energies at 300 K, with the atoms at rest, and is summed over 290 inequivalent k-points in r²SCAN, on a fixed mesh of 24×24. With G₁ and G₂ the perfect crystals' ballistic conductances, the specific resistance is 1/G − (1/G₁ + 1/G₂)/2, a formula that takes the arriving electrons' directions to be randomised. 1 fΩ m² is 10⁻¹⁵ Ω m².", "adhesion": "The work of adhesion parts two materials. A bare lead is left with a perfect, pure face, for which any atoms come from or go to its bulk. Each half keeps the stack's plane lattice, and was shaken and relaxed by r²SCAN, with no search for reconstructions. The energies are single points with 84 k-points and 0.15 eV of smearing, extrapolated to none, each with a search for lower electronic states, which tries other magnetic orders in r²SCAN only. PBEsol and RPBE use r²SCAN's structures, scaled evenly to their own mean volume of the two leads."}, "checks_and_errors": {"resistance": "This method missed its lab check. On sharp joins of 27 pairs of elemental metals, the main method differed from the resistances measured in cold, mostly sputtered multilayers by a factor of 1.8 on average, with 16 too high, and several off by over threefold. A magnet counted by a quarter of the sum of its two spins' resistances. Without the 4 pairs that mix most in those samples the mean factor was 1.6. Where two pairs' measurements differ by over 75%, it ordered them rightly 83% of the time. Through a layer of h-BN it was many orders of magnitude under the one measurement, whose transferred sheet may not have been in clean contact. We found no usable measurement for a conducting liner, a residue or a compound's join. As a second code, SIESTA with TBtrans repeated 88 of our smaller junctions in PBEsol, on the same structures and by the same formula. Of those, 53 had a liner or residue, and 81 were drawn at random. It gave no result on 2 more. It hadn't finished 2 more. Our DFT code's whole resistance differed from SIESTA's by a median 1.9%, and by at most 17%.", "adhesion": "Works of adhesion missed our lab check, on 12 similar pairs, nearly all with Cu. Clean cells at 0 K differed from the measurements, most of which were made hot, by 99% of their size on average (10 too high).", "our_tests_of_these_stacks": "In 12 stacks, longer leads with refined k-points moved the resistance by under 4%, but by 9% through graphene. In eight, denser k-points moved the work by under 1%. Relaxing 4 Å more of each lead moved the work by up to 3%, and the resistance by up to 4% in six joins and by 5, 9 and 21% through three crystalline films. In 12 joins drawn at random, a search of twice the effort from another seed found a form over 0.01 J/m² lower once, by 0.02 J/m². Another orientation can change both values far more. ", "limits": "A real join is often rough, mixed or contaminated. A small repeat has no widely spaced misfit dislocations, and fixes the crystals' orientation and strain."}, "layers_in_r²SCAN": {"lower Ru": {"crystal": "hcp", "surface_cells": 3, "principal_strains_in_the_plane_percent": [-1.6, -1.6], "strain_along_the_normal_percent": 0.9}, "upper VSi2": {"crystal": "C40", "surface_cells": 1, "principal_strains_in_the_plane_percent": [1.7, 1.7], "strain_along_the_normal_percent": -0.6, "least_angle_between_its_closest_rows_and_those_of_the_crystal_below_deg": 0}, "atoms_added_to_the_lower_and_the_upper_lead's_perfect_face": [0, 0]}, "resistance": {"by_method": {"r²SCAN": {"specific_resistance_fOhm_m2": 2.81, "conductance_per_fOhm_m2": 0.2251, "perfect_crystal's_ballistic_conductance_per_fOhm_m2": {"lower Ru": 1.73, "upper VSi2": 0.371}, "percent_of_channels_reflected": {"lower Ru": 87.0, "upper VSi2": 39.3}, "percent_that_must_reflect_for_want_of_a_channel_at_the_same_wavevector_of_this_cell": {"lower Ru": 79.0, "upper VSi2": 0.0}, "change_in_the_resistance_on_every_other_k_point_percent": 0.1}, "PBEsol": {"specific_resistance_fOhm_m2": 2.59, "conductance_per_fOhm_m2": 0.2424, "perfect_crystal's_ballistic_conductance_per_fOhm_m2": {"lower Ru": 1.72, "upper VSi2": 0.402}, "percent_of_channels_reflected": {"lower Ru": 85.9, "upper VSi2": 39.7}, "percent_that_must_reflect_for_want_of_a_channel_at_the_same_wavevector_of_this_cell": {"lower Ru": 77.0, "upper VSi2": 0.0}, "change_in_the_resistance_on_every_other_k_point_percent": -0.4}, "LAK": {"specific_resistance_fOhm_m2": 2.96, "conductance_per_fOhm_m2": 0.2154, "perfect_crystal's_ballistic_conductance_per_fOhm_m2": {"lower Ru": 1.74, "upper VSi2": 0.358}, "percent_of_channels_reflected": {"lower Ru": 87.6, "upper VSi2": 39.8}, "percent_that_must_reflect_for_want_of_a_channel_at_the_same_wavevector_of_this_cell": {"lower Ru": 79.0, "upper VSi2": 0.0}, "change_in_the_resistance_on_every_other_k_point_percent": -2.8}}, "range_across_methods_as_percent_of_their_mean": 13.1, "what_it_adds_to_a_via_of_10_by_10_nm_in_r²SCAN_ohm": 28.1, "specific_resistance_if_the_join_scattered_every_electron_at_random_from_r²SCAN's_leads_fOhm_m2": 1.64}, "adhesion": {"lower Ru | upper VSi2": {"work_of_adhesion_J_m2": {"r²SCAN": 4.86, "PBEsol": 5.29, "RPBE": 4.27}, "work_functions_of_the_parted_faces_in_r²SCAN_eV": {"lower half": 5.03, "upper half": 4.07}}}, "with_copper_for_comparison": {"Cu(111) | Ru(0001)": {"specific_resistance_fOhm_m2": {"r²SCAN": 1.05, "PBEsol": 1.06, "LAK": 1.04}, "work_of_adhesion_J_m2": {"r²SCAN": 3.33, "PBEsol": 3.56, "RPBE": 2.57}}, "Cu(111) | VSi2(0001)": {"specific_resistance_fOhm_m2": {"r²SCAN": 3.02, "PBEsol": 3.02, "LAK": 2.98}, "work_of_adhesion_J_m2": {"r²SCAN": 2.7, "PBEsol": 3.13, "RPBE": 2.16}, "notes": ["These resistances are without spin. "]}}, "bonds_and_charges_in_r²SCAN": {"lower Ru | upper VSi2": {"spacing_of_the_two_first_layers_A": 2.09, "their_ranges_of_heights_A": [0.3, 0.06], "pairs_of_the_two_materials": {"Ru-Si": {"shortest_A": 2.35, "within_3.07_A": {"per_nm2": 21.8, "mean_A": 2.43}}, "Ru-V": {"shortest_A": 2.59, "within_3.48_A": {"per_nm2": 21.8, "mean_A": 2.8}}}, "atoms_at_the_interface": {"lower Ru": {"Ru": {"atoms": 3, "mean_bader_charge_e": -0.3, "mean_hirshfeld_moment_muB": 0.0}}, "upper VSi2": {"V": {"atoms": 1, "mean_bader_charge_e": 0.98, "mean_hirshfeld_moment_muB": 0.02}, "Si": {"atoms": 2, "mean_bader_charge_e": -0.02, "mean_hirshfeld_moment_muB": 0.0}}}}, "the leads' deeper relaxed planes": {"lower Ru": {"Ru": {"atoms": 6, "mean_bader_charge_e": 0.0, "mean_hirshfeld_moment_muB": 0.0}}, "upper VSi2": {"V": {"atoms": 2, "mean_bader_charge_e": 0.89, "mean_hirshfeld_moment_muB": 0.09}, "Si": {"atoms": 4, "mean_bader_charge_e": -0.45, "mean_hirshfeld_moment_muB": 0.0}}}, "net_bader_charge_e_per_nm2": {"lower Ru": -4.9, "upper VSi2": 4.9}}, "notes": ["r²SCAN found moments of up to 1.6 μB in the stack and 1.6 μB in the upper half, counting the slab's far faces.", "PBEsol found moments of up to 1.1 μB in the stack and 1.1 μB in the upper half, counting the slab's far faces.", "RPBE found moments of up to 1.3 μB in the stack and 1.4 μB in the upper half, counting the slab's far faces."], "structure": {"about": "The relaxed slab. Its first 6 atoms and its next 6 are perfect crystal, which the lower and the upper lead continue.", "cell_A": [[4.6068, 0.0, 0.0], [-2.3034, 3.9896, 0.0], [0.0, 0.0, 33.0]], "atoms_A": [["Ru", 0.0, 0.0, 8.65], ["Ru", 0.0, 2.66, 8.65], ["Ru", 2.303, 1.33, 8.65], ["Ru", -1.536, 2.66, 6.5], ["Ru", 0.768, 1.33, 6.5], ["Ru", 3.071, 0.0, 6.5], ["V", 1.929, 3.325, 23.537], ["Si", 1.929, 0.631, 23.537], ["Si", -0.375, 2.031, 23.537], ["V", 3.08, 1.331, 25.634], ["Si", -1.496, 3.973, 25.634], ["Si", 0.747, 2.678, 25.634], ["Ru", 3.057, 2.635, 15.03], ["Ru", 0.766, 1.302, 15.327], ["Ru", 0.77, 3.953, 15.03], ["Ru", 0.003, 0.005, 12.938], ["Ru", 0.006, 2.663, 12.925], ["Ru", 2.31, 1.335, 12.937], ["Ru", -1.533, 2.66, 10.781], ["Ru", 0.772, 1.334, 10.812], ["Ru", 3.071, 0.001, 10.781], ["V", 1.93, 3.321, 17.259], ["Si", 1.997, 0.617, 17.207], ["Si", -0.432, 2.054, 17.203], ["V", 3.078, 1.333, 19.336], ["Si", -1.489, 3.983, 19.327], ["Si", 0.737, 2.671, 19.33], ["V", 0.778, 1.332, 21.443], ["Si", -1.5, 2.681, 21.433], ["Si", 0.751, 3.973, 21.433]]}, "run_times": ["r²SCAN relaxation of a bulk crystal, in our DFT code (2 atoms): 7 s on 8 vCPUs (AMD EPYC).", "r²SCAN relaxation of a bulk crystal, in our DFT code (9 atoms): 10 s on 16 vCPUs (AMD EPYC).", "r²SCAN relaxation of the bulk crystals on their common plane lattice, in our DFT code (9 atoms): 15 s on 16 vCPUs (AMD EPYC).", "search for the stack's forms with the learned potentials PET-MAD-XS and PET-MAD, 2 runs (30 atoms): 106 to 156 s each on 16 vCPUs (AMD EPYC, Intel Xeon).", "r²SCAN relaxation of the stack, in our DFT code, 4 runs (30 atoms): 46 to 111 s each on 16 vCPUs (AMD EPYC).", "r²SCAN single point, in our DFT code, 5 runs (15 to 30 atoms): 179 to 1,102 s each on 16 vCPUs (AMD EPYC, Intel Xeon).", "r²SCAN relaxation of one of the parted halves, in our DFT code, 3 runs (15 atoms): 15 to 58 s each on 16 vCPUs (AMD EPYC, Intel Xeon).", "PBEsol relaxation of a bulk crystal, in our DFT code (2 atoms): 10 s on 8 vCPUs (AMD EPYC).", "PBEsol relaxation of a bulk crystal, in our DFT code (9 atoms): 39 s on 16 vCPUs (Intel Xeon).", "PBEsol single point, in our DFT code, 3 runs (15 to 30 atoms): 29 to 129 s each on 16 vCPUs (AMD EPYC, Intel Xeon).", "RPBE relaxation of a bulk crystal, in our DFT code (2 atoms): 7 s on 8 vCPUs (AMD EPYC).", "RPBE relaxation of a bulk crystal, in our DFT code (9 atoms): 12 s on 16 vCPUs (AMD EPYC).", "RPBE single point, in our DFT code, 3 runs (15 to 30 atoms): 70 to 226 s each on 16 vCPUs (AMD EPYC, Intel Xeon).", "r²SCAN transmission in our DFT code (72 atoms): 465 s on 16 vCPUs (AMD EPYC).", "PBEsol transmission in our DFT code (72 atoms): 528 s on 16 vCPUs (AMD EPYC).", "LAK transmission in our DFT code (72 atoms): 773 s on 16 vCPUs (AMD EPYC)."]}